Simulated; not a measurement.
{"formula": "GdCl3", "space_group": "P6_3/m", "property": "magnetic ground state among collinear orders", "method": {"name": "r²SCAN", "program": "dft", "known_error": "On compounds whose moments are Gd's in our tests, it told rightly whether a magnet has a net moment or is an antiferromagnet in 74 of 88, and gave a net moment to 14 of the 68 antiferromagnets. Its competing phases and elements may have used one too. Put on one zero, their energies agreed within 0.13 meV per atom in nine of ten, but about one magnetic run in fifty ended in another state."}, "notes": ["The moments are spins alone, and a site's is that within a sphere whose radius is about 0.4 of its atom's shortest bond.", "The gap of a halide in r²SCAN is typically 25 to 35% too narrow, by our tests."], "caution": "Some of these results are doubtful; see the notes after them.", "values": {"magnetic_order": "ferromagnetic", "kind_of_order_is_decided_in_this_method": false, "net_moment_μB_per_formula_unit": 7.0, "magnetisation_T": 0.83, "site_moments_μB": {"Gd": 6.98}, "list_of_orders": [{"order": "parallel spins", "energy_meV_per_magnetic_atom": 0}, {"order": "spins opposed in all of the Gd–Gd pairs at 4.09 Å, half at 4.76 Å and none at 7.45 Å", "energy_meV_per_magnetic_atom": 0.3}, {"order": "spins opposed in all of the Gd–Gd pairs at 4.09 Å, half at 4.76 Å and 2/3 at 7.45 Å", "energy_meV_per_magnetic_atom": 0.3}, {"order": "spins opposed in none of the Gd–Gd pairs at 4.09 Å, 1/3 at 4.76 Å and 2/3 at 7.45 Å", "energy_meV_per_magnetic_atom": 0.5}]}, "measured": ["Measured: saturation magnetisation 0.844 T (Y(OH)3 type).", "Measured: saturation magnetisation 0.845 T (extrapolated to 0 K).", "Measured: saturation moment per atom 1.75 μB."], "structure": {"cell": {"a": 7.447, "c": 4.09}, "sites": [["Gd", "2c", "1/3", "2/3", 0.25], ["Cl", "6h", 0.392, 0.0893, 0.25]], "relaxed_in": "r²SCAN", "starting_structure": "a measured one from the Crystallography Open Database"}, "ground_state": {"method": "r²SCAN", "program": "dft", "energy_above_hull_meV_per_atom": 0}, "notes_on_the_results": {"notes": ["By their coarse meshes of k-points, the list's energies can be several meV off.", "The lowest orders that were compared lie within 1 meV per magnetic atom of each other, so in this method the crystal would order only below about 10 K, if at all, unless other pairs of spins couple more strongly.", "The magnetic order is undecided, since the lowest states are too close to rank with confidence. One of them has opposed spins and no net moment, and the values are for another.", "This is the lowest state found from six collinear starts. The list's distances and energies, per Gd, are from rougher runs with fewer k-points, on the structure relaxed from parallel spins. With the full k-points, and relaxed only where that promised a gain, the best other state lies 0.3 meV per Gd higher. The gap depends on the order: in r²SCAN and on the same k-points, another state, with opposed spins and no net moment, has a gap that is 0.06 eV wider. The list leaves out further states, from +0.9 up."]}}